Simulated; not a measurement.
{"formula": "LaBiO4", "space_group": "I4_1/a", "property": "Seebeck coefficient against doping and temperature", "of": {"carriers": "electrons"}, "method": {"name": "Boltzmann equation at a constant relaxation time, on HSE06's bands with spin–orbit coupling, as our own script fitted them to its levels and r²SCAN's", "program": "The DFT code and BoltzTraP2 26.3.1", "known_error": "In our only tests with gaps over 1 eV in r²SCAN, on three oxides and TiCoSb, whose gaps reach 2.2 eV, it fell short of all 14 measured coefficients, typically by a third."}, "notes": ["BoltzTraP2 interpolated the bands from 119 k-points that symmetry leaves distinct, and misses further points near the edges by about 2 meV.", "Each mass is that of one parabolic band with as many electrons and the same conductivity or Seebeck coefficient.", "The values without an axis are for grains of all orientations side by side.", "While one sign of carrier conducts, the coefficient depends on how the relaxation time changes with energy, and not on its length. The second set of values has scattering in proportion to the density of states, which in doped crystals missed measurements by more, nearly always falling short, and sometimes had the wrong sign.", "The highest power factor is sought among the dopings of 10¹⁷ to 10²¹ per cm³ that give the coefficient the carriers' own sign, and leave the Fermi level within 0.5 eV of the gap.", "Doping only moves the Fermi level in the static crystal's bands, which is crude at 10²¹ per cm³. Phonon drag and polarons are left out, and whether the crystal can be so doped or so heated isn't calculated.", "The remaining notes are on the crystal's structure and ground state.", "The gap in r²SCAN is typically 20 to 30% too narrow, by our tests."], "caution": "Some of these results are doubtful; see the notes after them.", "values": {"net_doping_per_cm3": [1e+18, 1e+19, 1e+20, 1e+21], "seebeck_coefficient_microvolt_per_K": {"300 K": [-404, -213, -70, null], "600 K": [-496, -301, -127, null], "900 K": [-552, -356, -172, -58]}, "seebeck_coefficient_with_scattering_by_density_of_states_microvolt_per_K": {"300 K": [-350, -166, -39, null], "600 K": [-440, -246, -80, null], "900 K": [-492, -296, -115, 14]}, "seebeck_coefficient_by_axis_microvolt_per_K": {"a": {"300 K": [-404, -214, -70, null], "600 K": [-497, -302, -128, null], "900 K": [-554, -357, -174, -64]}, "c": {"300 K": [-403, -212, -68, null], "600 K": [-494, -298, -125, null], "900 K": [-548, -352, -168, -41]}}, "conductivity_over_relaxation_time_1e18_per_ohm_m_s": {"300 K": [0.054, 0.53, 4.8, null], "600 K": [0.05, 0.5, 4.6, null], "900 K": [0.046, 0.46, 4.3, 26]}, "conductivity_over_relaxation_time_by_axis_1e18_per_ohm_m_s": {"a": {"300 K": [0.056, 0.55, 5.1, null], "600 K": [0.052, 0.52, 4.8, null], "900 K": [0.048, 0.48, 4.5, 28]}, "c": {"300 K": [0.05, 0.49, 4.4, null], "600 K": [0.046, 0.45, 4.1, null], "900 K": [0.041, 0.41, 3.8, 21]}}, "fermi_level_above_the_conduction_band_bottom_eV": {"300 K": [-0.06, 0.01, 0.14, null], "600 K": [-0.17, -0.04, 0.12, null], "900 K": [-0.31, -0.12, 0.09, 0.48]}, "conductivity_mass_in_electron_masses": {"300 K": [0.52, 0.53, 0.58, null], "600 K": [0.56, 0.57, 0.61, null], "900 K": [0.61, 0.62, 0.66, 1.1]}, "seebeck_mass_in_electron_masses": {"300 K": [0.5, 0.5, 0.51, null], "600 K": [0.51, 0.51, 0.53, null], "900 K": [0.53, 0.53, 0.54, 0.65]}, "highest_power_factor_over_relaxation_time_1e10_W_per_m_K2_s": {"300 K": 2.8, "600 K": 7.5, "900 K": 13}, "doping_at_that_power_factor_per_cm3": {"300 K": 3e+19, "600 K": 8e+19, "900 K": 2e+20}, "seebeck_coefficient_at_that_power_factor_microvolt_per_K": {"300 K": -136, "600 K": -140, "900 K": -144}, "gap_of_these_bands_eV": 2.77}, "structure": {"origin_choice": 2, "cell": {"a": 5.54, "c": 11.72}, "sites": [["La", "4a", 0, 0.25, 0.125], ["Bi", "4b", 0, 0.25, 0.625], ["O", "16f", 0.1842, 0.002, 0.7165]], "relaxed_in": "r²SCAN", "starting_structure": "a guess, made by putting other elements into another crystal's structure, and relaxing or resizing it with learned potentials"}, "ground_state": {"method": "r²SCAN", "program": "dft", "energy_above_hull_meV_per_atom": 27, "magnetic_order": "none"}, "notes_on_the_results": {"notes": ["The bands are r²SCAN's, corrected by a fit to HSE06's own levels at 37 k-points. Near the edges the fit misses a point that is left out of it by about 6 meV, on average.", "The bands have a gap of 2.77 eV, against a gap of 1.66 eV in r²SCAN with spin–orbit coupling. HSE06 places f bands only roughly, so these results would be unreliable if the narrow f bands of La lay near a band edge, which this calculation doesn't tell.", "Within 0.3 eV of their bottom, the conduction bands have minima at Γ (one valley).", "A null Seebeck coefficient at one doping is where the Fermi level would lie over 0.5 eV beyond the gap, which wasn't calculated.", "The remaining notes are on the crystal's structure and ground state.", "The crystal lies 27 meV per atom above another structure of this formula, one from our own calculations in space group P2_1/c."]}, "run_times": {"this_property": ["r²SCAN+SOC single point with band energies, 5 runs (12 atoms, 4×4×4 k-mesh): from 7 s (bands at 6 k-points) to 23 s (bands at 100 k-points) on 16 vCPUs (AMD EPYC), summing to 60 s.", "Gaussian-process model of a hybrid's correction to the bands, 3 runs: 1 to 2 s each on 4 vCPUs (Intel Xeon), summing to 5 s.", "HSE06+SOC single point with band energies, 2 runs (12 atoms, 3×3×3 k-mesh, light settings): 67 s (bands at 13 k-points) and 77 s (bands at 18 k-points) on 16 vCPUs (AMD EPYC).", "BoltzTraP2, band interpolation and Boltzmann transport (12 atoms, 13 bands, 119 irreducible k-points): 6 s on 4 vCPUs (Intel Xeon).", "BoltzTraP2, band interpolation and search for valleys (12 atoms, 13 bands, 119 irreducible k-points): 2 s on 4 vCPUs (Intel Xeon).", "Together these used 55 vCPU-minutes."]}}